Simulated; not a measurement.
{"formula": "CuPt3O6", "space_group": "Cmmm", "property": "magnetic moments under pressure", "method": {"name": "r²SCAN, from cells of slightly less and more volume with the shape and atoms relaxed, at 0 K", "program": "dft", "known_error": "In our tests of r²SCAN on three strongly magnetic metals, the net moment's fall with pressure was within 12% of the measured one in two of them, but three times too small in YFe₂, and in 29 crystals whose d ln m/d ln V was 1 or more, another meta-GGA found no magnetic order in half, and typically differed by a factor of two in the rest."}, "notes": ["The values leave out spin–orbit coupling.", "The remaining notes are on the crystal's structure and ground state.", "Without a U, r²SCAN can turn an insulating oxide or halide with moments into a metal.", "r²SCAN can give a metal moments that are too large, or that the real one lacks, and can choose the wrong order."], "caution": "Some of these results are doubtful; see the notes after them.", "values": {"log_moment_slope_with_log_volume": 0.31, "hydrostatic_bulk_modulus_GPa": 218}, "structure": {"cell": {"a": 7.157, "b": 9.98, "c": 3.13}, "sites": [["Cu", "2a", 0, 0, 0], ["Pt", "2b", 0.5, 0, 0], ["Pt", "4f", 0.25, 0.25, 0.5], ["O", "4j", 0, 0.1464, 0.5], ["O", "8p", 0.2074, 0.3716, 0]], "relaxed_in": "r²SCAN", "starting_structure": "a calculated one from the Open Quantum Materials Database"}, "ground_state": {"method": "r²SCAN", "program": "dft", "energy_above_hull_meV_per_atom": 0, "magnetic_order": "ferromagnetic", "kind_of_order_is_decided_in_this_method": false}, "notes_on_the_results": {"notes": ["With 2% less and more volume (steps of 0.02 in ln V), and the shape and atoms relaxed, in the same magnetic order, the pressure changes by +4.57 and −4.16 GPa, which is a bulk modulus of 218 GPa. Each 1% of volume changes a by 0.37%, b by 0.29% and c by 0.35%.", "The integral of the spin density's size, which is 0.10 μB per atom, changes by −0.45% when squeezed and by +0.78% when stretched, so d ln m/d ln V is 0.31. The net moment changes by −0.001 and +0.003 μB per formula unit.", "In this method a strain lowers the structure's energy, so it is mechanically unstable, and these results are for it with its symmetry kept.", "The remaining notes are on the crystal's structure and ground state.", "The magnetic order is undecided, since the lowest states are too close to rank with confidence."]}, "run_times": {"this_property": ["r²SCAN relaxation in a fixed cell, 6 runs (10 atoms, 784 k-points, spin-polarised): from 20 s (2 steps) to 32 s (3 steps) on 16 vCPUs (AMD EPYC), summing to 2.5 min."]}}